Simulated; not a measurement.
{"formula": "NpCu2Ge2", "space_group": "I4/mmm", "property": "altermagnetism and spin splitting", "method": {"name": "r²SCAN", "program": "dft", "known_error": "Its classing of a given order agreed with a second analysis for all 137 antiferromagnets in our tests, so it is as sure as the calculated order and structure."}, "notes": ["These values belong to the calculated collinear order, which may well not be the real one, and another order would have others.", "In the calculated order, spins are opposed in half of the Np–Np pairs at 4.09 Å and in all at 5.78 Å. The real crystal's pattern can be another.", "The values leave out spin–orbit coupling.", "The remaining notes are on the crystal's structure and ground state.", "A partly filled 5f shell has several states in r²SCAN, and a calculation can end in one that is up to 0.1 eV per atom above the lowest, with another gap and another ranking of the magnetic orders. In our tests, r²SCAN's volumes for metals with moments on uranium, plutonium or americium ran from 6% too small to 15% too large.", "The moments on neptunium are the spins alone, without the orbital moment, which opposes the spin and is usually as large or larger. The real moments on neptunium, and their order, may be quite different, and in many such metals they vanish.", "DFT can miss strong correlation in the 5f bands of neptunium, so the real states at the Fermi level may be quite different.", "r²SCAN can give a metal moments that are too large, or that the real one lacks, and can choose the wrong order."], "caution": "The crystal's structure or ground state is in some doubt; see the notes after the results.", "structure": {"cell": {"a": 4.09, "c": 10.265}, "sites": [["Np", "2a", 0, 0, 0], ["Cu", "4d", 0, 0.5, 0.25], ["Ge", "4e", 0, 0, 0.3784]], "relaxed_in": "r²SCAN", "starting_structure": "a calculated one from the Materials Project"}, "values": {"is_altermagnet": false, "largest_spin_moment_within_a_sphere_μB": 3.76}, "measured": ["Measured: ordered moment 1.2 μB (ThCr2Si2 type, for Np)."], "ground_state": {"method": "r²SCAN", "program": "dft", "energy_above_hull_meV_per_atom": 0, "magnetic_order": "antiferromagnetic"}, "notes_on_the_results": {"notes": ["It isn't an altermagnet, since a translation takes one spin's atoms to the other's, which makes the two spins' bands the same at every k-point. None of the orders that were searched is one.", "The remaining notes are on the crystal's structure and ground state.", "In its magnetic order, a distortion shifts atoms by up to 0.02 Å, which is averaged out in the structure that is given."]}}